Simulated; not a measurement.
{"formula": "La2MnCo3As4", "space_group": "P-4m2", "property": "magnetic ground state among collinear orders", "method": {"name": "r²SCAN", "program": "dft", "known_error": "On metals of V to Ni other than oxides and halides in our tests, it told rightly whether a magnet has a net moment or is an antiferromagnet in 82 of 96, made strong magnets' net moments 14% too large on average, and gave moments to 13 of 22 that have no magnetic order. Its competing phases and elements may have used any of our builds. Put on one zero, their energies agreed within 0.13 meV per atom in nine of ten, but about one magnetic run in fifty ended in another state."}, "notes": ["The moments are spins alone, and a site's is that within a sphere whose radius is about 0.4 of its atom's shortest bond.", "A label such as Co1 counts that element's sites, in the structure's order.", "Moments that are too large can reverse the polarisation's sign, as they do in iron.", "r²SCAN puts the magnetic metals Cr, Fe and Co too low in energy beside many of their compounds, so one that has been made can seem unstable, most of all where that element is among its competing phases.", "In our tests r²SCAN made most magnetic metals' net moments too large, a few by over half. A weak moment can be several times too large, and even a large one may not be real."], "caution": "Some of these results are doubtful; see the notes after them.", "structure": {"cell": {"a": 4.236, "c": 9.815}, "sites": [["La", "2g", 0, 0.5, 0.2679], ["Mn", "1a", 0, 0, 0], ["Co", "1b", 0.5, 0.5, 0], ["Co", "2g", 0, 0.5, 0.6054], ["As", "1c", 0.5, 0.5, 0.5], ["As", "1d", 0, 0, 0.5], ["As", "2g", 0, 0.5, 0.8534]], "relaxed_in": "r²SCAN", "starting_structure": "a calculated one from the Alexandria database"}, "values": {"magnetic_order": "ferrimagnetic", "kind_of_order_is_decided_in_this_method": true, "net_moment_μB_per_formula_unit": 1.76, "magnetisation_T": 0.12, "site_moments_μB": {"Mn": [3.8, -3.68], "Co1": 1.73, "Co2": 0.04}, "spin_polarisation_at_fermi_level_percent": -5, "list_of_orders_from_another_structure_or_filling": [{"order": "the ground state's order (spins opposed in half of the Co1–Mn pairs at 2.98 Å, all of the Mn–Mn pairs at 4.21 Å, none of the Co1–Co1 pairs at 4.21 Å and all of the Mn–Mn pairs at 9.86 Å)", "energy_meV_per_magnetic_atom": -58}, {"order": "spins opposed in all of the Co1–Mn pairs at 2.98 Å, none of the Mn–Mn pairs at 4.21 Å, none of the Co1–Co1 pairs at 4.21 Å and all of the Mn–Mn pairs at 9.86 Å", "energy_meV_per_magnetic_atom": -52}, {"order": "spins opposed in half of the Co1–Mn pairs at 2.98 Å, all of the Mn–Mn pairs at 4.21 Å, all of the Co1–Co1 pairs at 4.21 Å and none of the Mn–Mn pairs at 9.86 Å", "energy_meV_per_magnetic_atom": -52}, {"order": "parallel spins", "energy_meV_per_magnetic_atom": 0}]}, "ground_state": {"method": "r²SCAN", "program": "dft", "energy_above_hull_meV_per_atom": 100}, "notes_on_the_results": {"notes": ["By their coarse meshes of k-points, the list's energies can be several meV off.", "The runs in the list of orders had another structure, spin state or filling of the orbitals than the ground state, so their energies don't measure the coupling of its spins.", "The polarisation is averaged over about 0.1 eV, and is negative since it favours the minority spin.", "Spins are opposed in half of the Co1–Mn pairs at 3.00 Å and in none of the Co1–Co1 pairs at 4.24 Å.", "This is the lowest state found from nine collinear starts. The list's distances and energies, per magnetic atom, are from rougher runs with fewer k-points, on the structure to which parallel spins first relaxed. With the two compared states relaxed and with the full k-points, this state lies 40 meV per magnetic atom below parallel spins. The list leaves out further states, from −51 up. The atoms that count as magnetic here are all of the Mn and 1/3 of the Co.", "Parallel spins gain 28 meV per magnetic atom by a distortion that changes the crystal's symmetry, to which an opposed order led, and the comparison allows for that.", "In its magnetic order, a distortion shifts atoms by up to 0.01 Å, which is averaged out in the structure that is given."]}}